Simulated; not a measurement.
{"formula": "Ca2CuZn7", "space_group": "P-4m2", "property": "relaxed structure and formation energy", "method": {"name": "r²SCAN", "program": "dft", "known_error": "On alloys and other crystals with few anions or none in our tests, it missed measured formation enthalpies by 0.05 eV per atom and volumes by 1.5% on average. Its competing phases and elements may have used any of our builds. Put on one zero, their energies agreed within 0.13 meV per atom in nine of ten, but about one magnetic run in fifty ended in another state."}, "notes": ["A learned potential took the relaxation's first steps, and DFT finished it. No distortion of lower symmetry was looked for, except any that an order of spins or orbitals brings, so the crystal may be unstable against one.", "The hull is built from a list of measured and predicted phases of these elements, in the same method. Most of those were relaxed by a learned potential and then loosely by DFT, which in a few left the potential's cell as it was.", "In our tests the cohesive energies of 22 transition metals missed by 0.4 eV per atom on average, and a compound carries its elements' errors in proportion.", "The states at the Fermi level are averaged over about 0.1 eV.", "A label such as Zn1 counts that element's sites, in the structure's order.", "The formation energy is relative to fcc Ca, fcc Cu and hcp Zn.", "Our list of phases has no other structure of this formula, so none was compared."], "values": {"formation_energy_eV_per_atom": -0.218, "energy_above_hull_meV_per_atom": 49, "cohesive_energy_eV_per_atom": 2.05, "band_gap_eV": 0.0, "states_at_fermi_level_per_eV_per_atom": 0.48, "unenhanced_sommerfeld_coefficient_mJ_per_K2_per_mol_of_atoms": 1.13, "density_g_per_cm3": 5.5, "volume_Å3_per_atom": 18.17, "magnetic_order": "none", "dimensions_of_bonding": 3, "is_polar": false, "nearest_neighbours_Å": {"Cu–Zn": 2.49, "Zn–Zn": 2.49, "Ca–Zn": 3.14}, "neighbours": {"Ca": "14 Zn at 3.14 to 3.42 Å and 2 Cu at 3.38 Å", "Cu": "8 Zn (4 at 2.49 and 4 at 2.89 Å) and 4 Ca at 3.38 Å [distorted cuboctahedron]", "Zn1": "4 Zn at 2.49 Å, 4 Cu at 2.89 Å and 4 Ca at 3.38 Å [distorted cuboctahedron]", "Zn2 and Zn3": "8 Zn (4 at 2.54 and 4 at 2.89 Å) and 4 Ca at 3.42 Å [distorted cuboctahedron]", "Zn4": "5 Zn (1 at 2.49 and 4 at 2.54 Å) and 4 Ca at 3.14 Å", "Zn5": "2 Cu at 2.49 Å, 3 Zn at 2.49 Å and 4 Ca at 3.15 Å"}, "lowest_mixture_of_other_formulas": [{"formula": "CaZn5", "space_group": "P6/mmm", "share_of_atoms": 0.5, "formation_energy_eV_per_atom": -0.263, "structure_is_from": "the Materials Project"}, {"formula": "CaCu2Zn3", "space_group": "P6/mmm", "share_of_atoms": 0.3, "formation_energy_eV_per_atom": -0.239, "structure_is_from": "Alexandria"}, {"formula": "CaZn2", "space_group": "Imma", "share_of_atoms": 0.2, "formation_energy_eV_per_atom": -0.318, "structure_is_from": "the Materials Project"}], "energy_above_that_mixture_meV_per_atom": 49}, "structure": {"cell": {"a": 4.088, "c": 10.87}, "sites": [["Ca", "2g", 0, 0.5, 0.2477], ["Cu", "1a", 0, 0, 0], ["Zn", "1b", 0.5, 0.5, 0], ["Zn", "1c", 0.5, 0.5, 0.5], ["Zn", "1d", 0, 0, 0.5], ["Zn", "2g", 0, 0.5, 0.6389], ["Zn", "2g", 0, 0.5, 0.8685]], "relaxed_in": "r²SCAN", "before_relaxation": {"source": "a calculated one from the Alexandria database", "space_group": "P-4m2", "cell": {"a": 4.074, "c": 11.372}, "sites": [["Ca", "2g", 0, 0.5, 0.2473], ["Cu", "1a", 0, 0, 0], ["Zn", "1b", 0.5, 0.5, 0], ["Zn", "1c", 0.5, 0.5, 0.5], ["Zn", "1d", 0, 0, 0.5], ["Zn", "2g", 0, 0.5, 0.6414], ["Zn", "2g", 0, 0.5, 0.8649]]}}, "notes_on_the_results": {"notes": ["Without a learned potential's first steps, DFT ends in a similar structure, which isn't clearly lower.", "No lower state came from starting with parallel spins."]}, "run_times": {"relaxation_and_ground_state": ["The learned potential PET-MAD, first guess at the structure, which DFT may not use (10 atoms): 13 s on 4 vCPUs (AMD EPYC).", "r²SCAN single point, 10 runs (10 atoms): from 9 s (196 k-points, light settings) to 25 s (486 k-points) on 4 vCPUs (AMD EPYC), summing to 2.9 min.", "r²SCAN relaxation, 3 runs (10 atoms): from 15 s (486 k-points, 5 steps) to 22 s (486 k-points, 8 steps) on 16 vCPUs (AMD EPYC), summing to 54 s.", "r²SCAN relaxation, 4 runs (10 atoms): from 12 s (100 k-points, 2 steps) to 43 s (100 k-points, 12 steps) on 4 vCPUs (AMD EPYC), summing to 1.8 min.", "r²SCAN single point with band energies (10 atoms, 256 k-points, bands at 126 k-points): 18 s on 16 vCPUs (AMD EPYC).", "Together these used 39 vCPU-minutes."]}}